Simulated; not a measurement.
{"title": "H₂O(g) → OH* + H*, at an adatom and the nearest rest atom (bare Ge and bare Ge) on Ge(111)-2×2 with adatoms", "sort": "dissociative adsorption", "process": "epitaxy on Ge from the vapour, or its doping, pretreatment or contamination", "equation": "H₂O(g) → OH* + H*", "surface": "Ge(111)-2×2 with adatoms: one adatom over a second-layer atom (the T4 site) and one rest atom in each 2×2 unit, as a model of the clean face's larger reconstruction. It is clean. The site is an adatom and the nearest rest atom (Ge and Ge), which are bare. In the equation, * marks a group on the surface.", "molecules": ["water"], "series": [{"series": "dissociative adsorption, as the reaction changes (crystal: Ge; face: (111)-2×2 with adatoms; cover of the other sites: none; at an adatom and the nearest rest atom (bare Ge and bare Ge))", "what_changes": "the reaction", "here": "H₂O(g) → OH* + H*"}, {"series": "dissociative adsorption, as the crystal changes (reaction: H₂O(g) → OH* + H*; face: (111)-2×2 with adatoms; cover of the other sites: none; site: an adatom and the nearest rest atom)", "what_changes": "the crystal", "here": "Ge, at an adatom and the nearest rest atom (bare Ge and bare Ge)"}, {"series": "dissociative adsorption, as the face changes (reaction: H₂O(g) → OH* + H*; crystal: Ge; cover of the other sites: none)", "what_changes": "the face", "here": "(111)-2×2 with adatoms, at an adatom and the nearest rest atom (bare Ge and bare Ge)"}], "method": {"slab": "The slab has 8 atomic layers, and was built at the bulk's r²SCAN+rVV10 lattice constants. Its lowest two layers are held, as is the underside's ending of H. The top's reconstruction and cover were chosen, and weren't tested against others. For this record DFT relaxed all but the 36 held atoms of the slab's 111 (Ge₉₉H₁₂), in a periodic cell of 13.86 by 13.86 Å at 60° (1.66 nm²) that is 27.5 Å high.", "dft": "Plane-wave PAW DFT in our DFT code, with a cutoff of 540 eV (around which the plane waves fade out), a 2×2 mesh of k-points shifted from Γ by 0.5 and 0.5 of a step, Gaussian smearing of 0.02 eV and a dipole correction. Each gas is one molecule in a box, at the same cutoff. Structures were converged on r²SCAN+rVV10's own forces, to 0.03 eV/Å unless a doubt says otherwise, by our optimiser, in which a learned potential only chooses the next point. Each energy is then a single point with a search for lower electronic states, magnetic ones included. The values in HSE06-D3(BJ), rev-vdW-DF2 and RPBE are such single points on r²SCAN+rVV10's structures, and not those methods' own minima or saddles. RPBE has no dispersion term, so can put a state that dispersion binds, as it does a large adsorbed molecule, far too high.", "search": "Paths were searched with the potential PET-MAD (PET-MAD-S 1.6, learned from r²SCAN without spin), with D3(BJ) added. From 4 choices of reacting atoms it relaxed 96 poses with the bonds half made, tried to climb from 5 of them to saddles, and drove the bonds from 10 other starts, and found 6 paths, repeats included. The choices were of these sorts: OH goes to the Ge adatom and H to the Ge rest atom; OH goes to the Ge rest atom and H to the Ge adatom. 2 of the lowest paths were then tried in DFT. The record gives one that runs downhill from the gas if there is one, and otherwise the lowest, preferring those without side reactions. Each saddle has a negative curvature in DFT, and was followed down on both sides. A lower path, or another reaction altogether, may exist. Any barrier between the gas and the path's start wasn't searched for in DFT.", "zero_point_terms": "They are harmonic, from the vibrations of 14 atoms at and around the reacting bonds, with all the others held. Each is for r²SCAN+rVV10's own states, and needn't suit a method whose value is between others.", "warnings": "The optimiser's points go through the program's interface for dynamics, which can warn of a trajectory's energy whenever the search jumps to an unrelated structure. A real change of electronic state at a given structure shows against its single point, and is then listed as a doubt."}, "known_errors": ["This sort of step missed our check against measurements. Against 3 measured activation energies of hydrides' and HCl's sticking on Si(001) and Ge(001), with zero-point terms added and the lowest of our mechanisms for each, r²SCAN+rVV10 was off by 0.33 eV on average (98% of their mean size), and too low in each. On the same structures the error was 0.26 eV (77%) in HSE06-D3(BJ), 0.21 eV (62%) in rev-vdW-DF2, 0.19 eV (57%) in RPBE. An apparent activation energy of sticking is only a rough measure of the saddle's energy from the gas.", "In 94 random steps of this kind, a second search with two to four times the tries found a path more than 0.1 eV lower, or one with no barrier, in 6, where barriers averaged 1.0 eV. Six slower ones hadn't ended, and neither search can find a mechanism that wasn't among its routes.", "On our structures, mostly of non-metals, VASP's single points repeated 133 of r²SCAN+rVV10's barriers to 0.008 eV on average (1% of their mean size), and 159 reaction energies to 0.012 eV (1%). A finer k-mesh moved such values by under 0.01 eV on average (under 1%), and by 0.17 eV at most.", "Energies are electronic ones, extrapolated to no smearing, with no zero-point, thermal or entropy terms and no spin–orbit coupling. They hold for this slab and coverage, and the slab's size wasn't varied for this case."], "reacting_bonds": {"site_and_mechanism": "OH goes to the Ge adatom and H to the Ge rest atom", "bonds_to_form": ["O112–Ge110", "H113–Ge3"], "bonds_to_break": ["O112–H113"], "bonds_free_to_break_or_stay": ["Ge110–Ge4"]}, "outcome": "One saddle was found on the path.", "values": [{"quantity": "barrier", "definition": "The energy of the saddle less that of the path's start.", "eV": {"r²SCAN+rVV10": 0.59, "HSE06-D3(BJ)": 0.75, "rev-vdW-DF2": 0.67, "RPBE": 0.85}, "agreement": "The slab's 3 methods with dispersion span 0.16 eV, or 27% of r²SCAN+rVV10's value.", "zero_point_term_to_add_eV": {"r²SCAN+rVV10": -0.13}}, {"quantity": "saddle's energy from the gas", "definition": "The energy of the saddle less that of the reactants apart. It's negative where the saddle lies below the gas's level.", "eV": {"r²SCAN+rVV10": 0.31, "HSE06-D3(BJ)": 0.47, "rev-vdW-DF2": 0.43, "RPBE": 0.81}, "agreement": "The slab's 3 methods with dispersion agree on the sign, and span 0.16 eV, or 52% of r²SCAN+rVV10's value. RPBE, without dispersion, has the same sign as r²SCAN+rVV10.", "zero_point_term_to_add_eV": {"r²SCAN+rVV10": -0.07}}, {"quantity": "reverse barrier", "definition": "The energy of the saddle less that of the path's end.", "eV": {"r²SCAN+rVV10": 1.12, "HSE06-D3(BJ)": 1.22, "rev-vdW-DF2": 0.9, "RPBE": 1.1}, "agreement": "The slab's 3 methods with dispersion span 0.32 eV, or 29% of r²SCAN+rVV10's value.", "zero_point_term_to_add_eV": {"r²SCAN+rVV10": -0.06}}, {"quantity": "adsorption energy", "definition": "The energy of the path's start less that of the reactants apart. It's negative where the gas binds, before it reacts. Only places near the reacting sites were searched.", "eV": {"r²SCAN+rVV10": -0.28, "HSE06-D3(BJ)": -0.29, "rev-vdW-DF2": -0.24, "RPBE": -0.04}, "agreement": "The slab's 3 methods with dispersion agree on the sign, and span 0.05 eV, or 18% of r²SCAN+rVV10's value. RPBE, without dispersion, has the same sign as r²SCAN+rVV10.", "zero_point_term_to_add_eV": {"r²SCAN+rVV10": 0.05}}, {"quantity": "reaction energy", "definition": "The energy of the path's end less that of the reactants apart. It's negative where the step releases energy. The product is the minimum in which this path ends, and may not be the lowest.", "eV": {"r²SCAN+rVV10": -0.81, "HSE06-D3(BJ)": -0.75, "rev-vdW-DF2": -0.47, "RPBE": -0.3}, "agreement": "The slab's 3 methods with dispersion agree on the sign, and span 0.34 eV, or 42% of r²SCAN+rVV10's value. RPBE, without dispersion, has the same sign as r²SCAN+rVV10.", "zero_point_term_to_add_eV": {"r²SCAN+rVV10": -0.02}}], "rate_constants": {"about": "log₁₀ of rates in s⁻¹ over one saddle at one site, by harmonic transition-state theory. Each takes its method's energies, and r²SCAN+rVV10's quantum vibrations of the atoms that the zero-point terms cover, with those under 50 cm⁻¹ raised to that. The spread is that of the methods with dispersion. It isn't the whole error, since tunnelling, other paths, anharmonic motion and the other atoms' entropy are left out. None is given where a barrier is too low for the theory, or from a molecule that the method binds by under 3kT. They haven't been checked against measurements, and aren't rates of growth or etching.", "tables": [{"of": "From the gas over the saddle. It's for a free site and an ideal gas at 1 Torr, and holds while adsorbed molecules mostly desorb again. None is given where they would mostly fill the site.", "rates": [{"celsius": 300, "log10_per_second": {"r²SCAN+rVV10": 0.2, "HSE06-D3(BJ)": -1.2, "rev-vdW-DF2": -0.9, "RPBE": -4.2}, "spread_in_decades": 1.4}, {"celsius": 400, "log10_per_second": {"r²SCAN+rVV10": 0.5, "HSE06-D3(BJ)": -0.7, "rev-vdW-DF2": -0.4, "RPBE": -3.2}, "spread_in_decades": 1.2}, {"celsius": 500, "log10_per_second": {"r²SCAN+rVV10": 0.8, "HSE06-D3(BJ)": -0.3, "rev-vdW-DF2": 0.0, "RPBE": -2.5}, "spread_in_decades": 1.1}]}, {"of": "From the path's start over the saddle. The molecule can desorb instead, so this doesn't rank gases by how readily they react.", "rates": [{"celsius": 300, "log10_per_second": {"r²SCAN+rVV10": 7.1, "HSE06-D3(BJ)": 5.7, "rev-vdW-DF2": 6.4, "RPBE": null}, "spread_in_decades": 1.4}, {"celsius": 400, "log10_per_second": {"r²SCAN+rVV10": 7.7, "HSE06-D3(BJ)": 6.5, "rev-vdW-DF2": 7.1, "RPBE": null}, "spread_in_decades": 1.2}, {"celsius": 500, "log10_per_second": {"r²SCAN+rVV10": 8.1, "HSE06-D3(BJ)": 7.1, "rev-vdW-DF2": null, "RPBE": null}}]}, {"of": "Backwards from the path's end over the saddle.", "rates": [{"celsius": 300, "log10_per_second": {"r²SCAN+rVV10": 3.3, "HSE06-D3(BJ)": 2.4, "rev-vdW-DF2": 5.2, "RPBE": 3.4}, "spread_in_decades": 2.8}, {"celsius": 400, "log10_per_second": {"r²SCAN+rVV10": 4.7, "HSE06-D3(BJ)": 3.9, "rev-vdW-DF2": 6.3, "RPBE": 4.8}, "spread_in_decades": 2.4}, {"celsius": 500, "log10_per_second": {"r²SCAN+rVV10": 5.7, "HSE06-D3(BJ)": 5.1, "rev-vdW-DF2": 7.2, "RPBE": 5.8}, "spread_in_decades": 2.1}]}]}, "states": {"about": "All of these are r²SCAN+rVV10's, unless a key names another method. An atom's number is its place in the cell, and a bonded neighbour is any atom within about 1.3 times the sum of the covalent radii, which at a saddle can be a mere contact. Energies count from the surface before the step, with any arriving gas far away. An imaginary wavenumber is from DFT's curvature along a direction that the optimiser's model gave, so its size is a lower limit. Stiff vibrations are the harmonic ones above 1300 cm⁻¹, of the atoms around the reacting bonds alone. Bader's charges are left out where their basins were doubtful, and on a slab with covalent bonds between like atoms, where their signs can mislead. Löwdin's are on another scale, and are too positive by the electrons that their orbitals miss, as their mean shows. A slab's gap and edges are those of the whole thin slab at its k-points, surface states and underside included, so they aren't the material's own. Those points omit Γ, so they can overstate even the slab's gap, and serve only to compare states. Where a molecule has no bound empty level, its LUMO is a state of its box. The dipole is the whole cell's, and is positive where its positive end is on top.", "in_order": [{"state": "the surface before the step", "is": "a minimum", "lengths_Å": {"Ge110–Ge4": 2.63}, "bonded_neighbours_Å": {"Ge3": "Ge14 2.48, Ge17 2.48, Ge15 2.48", "Ge4": "Ge16 2.49, Ge13 2.50, Ge18 2.50, Ge110 2.63", "Ge110": "Ge16 2.59, Ge2 2.62, Ge4 2.63, Ge6 2.63"}, "loewdin_charges_e": {"Ge3": -0.09, "Ge4": 0.03, "Ge110": 0.11, "mean of all atoms": 0.03}, "gap_eV": {"r²SCAN+rVV10": 0.6, "HSE06-D3(BJ)": 0.87}, "band_edges_from_the_vacuum_eV": {"r²SCAN+rVV10": {"highest_filled": -4.81, "lowest_empty": -4.21}, "HSE06-D3(BJ)": {"highest_filled": -4.88, "lowest_empty": -4.0}}, "dipole_e_Å": -0.27}, {"state": "the arriving gas", "is": "a molecule of H₂O", "lengths_Å": {"O112–H113": 0.96}, "stiff_vibrations_per_cm": [1642, 3812, 3915], "bonded_neighbours_Å": {"O112": "H113 0.96, H114 0.96", "H113": "O112 0.96"}, "loewdin_charges_e": {"O112": -0.73, "H113": 0.43, "mean of all atoms": 0.04}, "homo_lumo_gap_eV": {"r²SCAN+rVV10": 7.22, "HSE06-D3(BJ)": 7.97}}, {"state": "the path's start", "is": "a minimum", "energy_eV": -0.28, "lengths_Å": {"O112–Ge110": 2.79, "H113–Ge3": 2.68, "O112–H113": 0.97, "Ge110–Ge4": 2.71}, "stiff_vibrations_per_cm": [1631, 3612, 3839], "bonded_neighbours_Å": {"Ge3": "Ge15 2.47, Ge14 2.47, Ge17 2.48", "Ge4": "Ge16 2.48, Ge13 2.50, Ge18 2.50, Ge110 2.71", "Ge110": "Ge2 2.60, Ge6 2.61, Ge16 2.63, Ge4 2.71", "O112": "H114 0.96, H113 0.97", "H113": "O112 0.97"}, "loewdin_charges_e": {"Ge3": -0.16, "Ge4": 0.02, "Ge110": 0.18, "O112": -0.68, "H113": 0.4, "mean of all atoms": 0.03}, "gap_eV": {"r²SCAN+rVV10": 0.59, "HSE06-D3(BJ)": 0.86}, "dipole_e_Å": -0.2}, {"state": "the saddle", "is": "a saddle", "energy_eV": 0.31, "lengths_Å": {"O112–Ge110": 1.97, "H113–Ge3": 1.75, "O112–H113": 1.34, "Ge110–Ge4": 3.57}, "angles_deg": {"H113–O112–Ge110": 119, "Ge4–Ge110–O112": 174, "O112–H113–Ge3": 157}, "imaginary_wavenumber_per_cm": 1040, "stiff_vibrations_per_cm": [3754], "bonded_neighbours_Å": {"Ge3": "H113 1.75, Ge14 2.44, Ge15 2.44, Ge17 2.44", "Ge4": "Ge16 2.44, Ge13 2.47, Ge18 2.48", "Ge110": "O112 1.97, Ge2 2.59, Ge6 2.62, Ge16 2.95", "O112": "H114 0.97, Ge110 1.97", "H113": "Ge3 1.75"}, "loewdin_charges_e": {"Ge3": -0.07, "Ge4": -0.01, "Ge110": 0.33, "O112": -0.64, "H113": 0.18, "mean of all atoms": 0.03}, "gap_eV": {"r²SCAN+rVV10": 0.52, "HSE06-D3(BJ)": 0.75}, "dipole_e_Å": -0.12}, {"state": "the path's end", "is": "a minimum", "energy_eV": -0.81, "lengths_Å": {"O112–Ge110": 1.79, "H113–Ge3": 1.54, "O112–H113": 4.83, "Ge110–Ge4": 2.64}, "stiff_vibrations_per_cm": [2051, 3806], "bonded_neighbours_Å": {"Ge3": "H113 1.54, Ge15 2.43, Ge14 2.43, Ge17 2.43", "Ge4": "Ge16 2.47, Ge13 2.51, Ge18 2.52, Ge110 2.64", "Ge110": "O112 1.79, Ge2 2.59, Ge6 2.64, Ge4 2.64, Ge16 2.87", "O112": "H114 0.96, Ge110 1.79", "H113": "Ge3 1.54"}, "loewdin_charges_e": {"Ge3": 0.1, "Ge4": -0.03, "Ge110": 0.53, "O112": -0.7, "H113": -0.01, "mean of all atoms": 0.03}, "gap_eV": {"r²SCAN+rVV10": 0.53, "HSE06-D3(BJ)": 0.8}, "dipole_e_Å": -0.23}]}, "structures": {"about": "Positions in Å of the reacting groups and the atoms that hold them, with the vacuum along +z. The slab is periodic in its plane, so two bonded atoms may be printed a cell apart. The minima and saddles are r²SCAN+rVV10's.", "the path's start": "Ge2 9.28 0.11 18.03; Ge3 5.77 2.00 18.71; Ge4 12.58 2.00 18.04; Ge6 9.28 3.91 18.03; Ge13 13.76 -0.13 17.51; Ge14 6.84 0.14 17.49; Ge15 3.61 2.01 17.51; Ge16 10.39 2.01 16.87; Ge17 6.84 3.87 17.49; Ge18 13.77 4.15 17.51; Ge110 10.30 2.00 19.49; O112 8.23 2.00 21.36; H113 7.44 1.89 20.80; H114 8.13 2.89 21.72", "the saddle": "Ge2 9.24 0.12 18.09; Ge3 5.81 2.00 18.39; Ge4 12.66 2.00 18.05; Ge6 9.24 3.90 18.10; Ge13 13.79 -0.13 17.50; Ge14 6.87 0.06 17.37; Ge15 3.54 2.01 17.51; Ge16 10.45 2.01 17.03; Ge17 6.88 3.95 17.38; Ge18 13.79 4.14 17.50; Ge110 9.58 1.98 19.86; O112 7.79 1.95 20.68; H113 6.71 1.96 19.89; H114 7.66 2.74 21.23", "the path's end": "Ge2 9.37 0.17 18.12; Ge3 5.77 2.00 18.21; Ge4 12.50 2.00 18.12; Ge6 9.37 3.84 18.13; Ge13 13.72 -0.11 17.53; Ge14 6.95 0.01 17.47; Ge15 3.46 2.01 17.45; Ge16 10.39 2.01 16.82; Ge17 6.95 3.99 17.46; Ge18 13.72 4.11 17.53; Ge110 10.38 1.97 19.69; O112 10.27 1.84 21.48; H113 5.76 2.00 19.75; H114 10.59 2.63 21.92"}, "run_times": ["relaxations with the learned potential PET-MAD and D3(BJ) (111 atoms): 57 s on 8 vCPUs (AMD EPYC).", "search for the step's paths with the learned potential PET-MAD and D3(BJ) (114 atoms): 1,840 s on 16 vCPUs (AMD EPYC).", "r²SCAN+rVV10 relaxation in our DFT code, with the learned potential PET-MAD choosing the steps, 3 runs (111 to 114 atoms): 427 to 469 s each on 16 vCPUs (Intel Xeon).", "r²SCAN+rVV10 single point in our DFT code, with a search for lower electronic states, 6 runs (111 to 114 atoms): 516 to 2,069 s each on 16 vCPUs (AMD EPYC, Intel Xeon).", "r²SCAN+rVV10 relaxation of a molecule in our DFT code, with the learned potential PET-MAD choosing the steps (3 atoms): 17 s on 8 vCPUs (AMD EPYC).", "r²SCAN+rVV10 single point of a molecule in our DFT code, with a search for lower electronic states (3 atoms): 13 s on 8 vCPUs (AMD EPYC).", "r²SCAN+rVV10 search for saddles and their ends in our DFT code, with the learned potential PET-MAD choosing the steps (114 atoms): 1,601 s on 16 vCPUs (AMD EPYC).", "rev-vdW-DF2 single point of a molecule in our DFT code, with a search for lower electronic states (3 atoms): 9 s on 8 vCPUs (AMD EPYC).", "RPBE single point of a molecule in our DFT code, with a search for lower electronic states (3 atoms): 5 s on 8 vCPUs (AMD EPYC).", "HSE06-D3(BJ) single point of a molecule in our DFT code, with a search for lower electronic states (3 atoms): 10 s on 8 vCPUs (AMD EPYC).", "rev-vdW-DF2 single point in our DFT code, with a search for lower electronic states (111 atoms): 949 s on 16 vCPUs (Intel Xeon).", "RPBE single point in our DFT code, with a search for lower electronic states (111 atoms): 541 s on 16 vCPUs (Intel Xeon).", "HSE06-D3(BJ) single point in our DFT code, with a search for lower electronic states (111 atoms): 37 s on one H100.", "rev-vdW-DF2 single points on 3 structures in our DFT code, with a search for lower electronic states (114 atoms): 1,489 s on 16 vCPUs (Intel Xeon).", "RPBE single points on 3 structures in our DFT code, with a search for lower electronic states (114 atoms): 860 s on 16 vCPUs (Intel Xeon).", "HSE06-D3(BJ) single points on 3 structures in our DFT code, with a search for lower electronic states (114 atoms): 297 s on one H100.", "r²SCAN+rVV10 force constants by finite differences in our DFT code, 4 runs (111 to 114 atoms): 2,300 to 4,764 s each on 16 vCPUs (AMD EPYC, Intel Xeon).", "r²SCAN+rVV10 force constants by finite differences in our DFT code (3 atoms): 33 s on 8 vCPUs (AMD EPYC)."]}